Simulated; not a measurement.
{"series": "Loss of L from BCl3L as a neutral molecule, in the gas", "what_changes": "the ligand L", "about": "These values are gathered from the members' own records, and the series may have further members that aren't given here. A pair of members is compared in the methods that have both. The methods disagree on it if two put it in opposite orders, each by more than any stated margin, and it's otherwise too close to tell if one is within that margin. Signs are counted likewise. A percentage is null where the mean size is within the margin. Agreement between methods doesn't show that they're right.", "quantities": [{"quantity": "the reaction's enthalpy at 298 K, in kJ/mol", "methods_and_checks": ["Single points, in Gaussian bases, on PBE0-D3(BJ) structures, with shared vibrational and spin–orbit terms. CCSD(T) is in a triple-zeta basis, with MP2's correction to quadruple zeta. A member may never have been made. The check that follows covers only the members that are marked as within it. On 25 measured binding enthalpies of neutral ligands (mostly CO on transition metals, and amines and ethers on group 13), ωB97M-V is off by a mean of 13 kJ/mol (12%), and misses the marks that were set beforehand."], "members": [{"member": "BCl3(C2H4) (L = C2H4, ethylene)", "note": "It's within the check. In the lowest form found, C2H4 is only loosely held, over 1.3 times the sum of the covalent radii from the centre.", "ωB97M-V": 7.1, "PBE0-D3(BJ)": 7.1, "r²SCAN-D4": 6.6, "ωB97M(2)": 6.0, "CCSD(T)": 6.2}, {"member": "BCl3(CO) (L = CO, carbonyl)", "note": "It's within the check.", "ωB97M-V": -20.3, "PBE0-D3(BJ)": 2.6, "r²SCAN-D4": 2.8, "ωB97M(2)": -18.4, "CCSD(T)": -21.9}, {"member": "BCl3(PH3) (L = PH3, phosphine)", "note": "It's within the check.", "ωB97M-V": 19.5, "PBE0-D3(BJ)": 35.3, "r²SCAN-D4": 26.5, "ωB97M(2)": 21.3, "CCSD(T)": 21.6}, {"member": "BCl3(PMe3) (L = PMe3, trimethylphosphine)", "note": "It's within the check.", "ωB97M-V": 120.8, "PBE0-D3(BJ)": 135.8, "r²SCAN-D4": 126.5, "ωB97M(2)": 121.2, "CCSD(T)": 119.7}, {"member": "BCl3(AsH3) (L = AsH3, arsine)", "note": "It's within the check.", "ωB97M-V": -7.2, "PBE0-D3(BJ)": 5.9, "r²SCAN-D4": -5.0, "ωB97M(2)": -4.6, "CCSD(T)": -6.5}, {"member": "BCl3(NH3) (L = NH3, ammine)", "note": "It's within the check.", "ωB97M-V": 100.4, "PBE0-D3(BJ)": 104.9, "r²SCAN-D4": 97.6, "ωB97M(2)": 100.8, "CCSD(T)": 99.2}, {"member": "BCl3(NH2Me) (L = NH2Me, methylamine)", "note": "It's within the check.", "ωB97M-V": 126.8, "PBE0-D3(BJ)": 129.2, "r²SCAN-D4": 122.6, "ωB97M(2)": 128.5, "CCSD(T)": 127.8}, {"member": "BCl3(NHMe2) (L = NHMe2, dimethylamine)", "note": "It's within the check.", "ωB97M-V": 135.0, "PBE0-D3(BJ)": 134.1, "r²SCAN-D4": 127.7, "ωB97M(2)": 138.2, "CCSD(T)": 138.7}, {"member": "BCl3(NMe3) (L = NMe3, trimethylamine)", "note": "It's within the check.", "ωB97M-V": 131.6, "PBE0-D3(BJ)": 126.9, "r²SCAN-D4": 120.5, "ωB97M(2)": 135.9, "CCSD(T)": 137.2}, {"member": "BCl3(py) (L = py, pyridine)", "note": "It's within the check.", "ωB97M-V": 111.8, "PBE0-D3(BJ)": 115.4, "r²SCAN-D4": 108.7, "ωB97M(2)": 114.4, "CCSD(T)": 113.3}, {"member": "BCl3(NCMe) (L = NCMe, acetonitrile)", "note": "It's within the check. ", "ωB97M-V": 30.2, "PBE0-D3(BJ)": 39.6, "r²SCAN-D4": 35.0, "ωB97M(2)": 30.4, "CCSD(T)": 28.4}, {"member": "BCl3(OH2) (L = OH2, aqua)", "note": "It's within the check.", "ωB97M-V": 26.2, "PBE0-D3(BJ)": 25.6, "r²SCAN-D4": 23.3, "ωB97M(2)": 22.9, "CCSD(T)": 20.9}, {"member": "BCl3(OMe2) (L = OMe2, dimethyl ether)", "note": "It's within the check.", "ωB97M-V": 54.9, "PBE0-D3(BJ)": 48.0, "r²SCAN-D4": 46.3, "ωB97M(2)": 56.0, "CCSD(T)": 56.5}, {"member": "BCl3(thf) (L = thf, tetrahydrofuran)", "note": "It's within the check.", "ωB97M-V": 76.8, "PBE0-D3(BJ)": 69.1, "r²SCAN-D4": 68.2, "ωB97M(2)": 77.1, "CCSD(T)": 76.8}, {"member": "BCl3(SMe2) (L = SMe2, dimethyl sulfide)", "note": "It's within the check.", "ωB97M-V": 64.5, "PBE0-D3(BJ)": 73.5, "r²SCAN-D4": 67.1, "ωB97M(2)": 64.9, "CCSD(T)": 63.8}], "agreement": {"margin": 4.0, "all methods": {"on_each_member's_sign": {"agree": 13, "disagree": 1, "too_close_to_tell": 1}, "on_each_pair's_order": {"agree": 94, "disagree": 5, "too_close_to_tell": 6}}, "PBE0-D3(BJ) against ωB97M-V": {"on_each_member's_sign": {"agree": 13, "disagree": 1, "too_close_to_tell": 1}, "on_each_pair's_order": {"agree": 95, "disagree": 4, "too_close_to_tell": 6}, "mean_difference": 4.99, "mean_absolute_difference_as_percent_of_the_mean_size": 11.3, "mean_absolute_difference_in_changes_between_members_as_percent_of_their_mean_size": 16.6}, "r²SCAN-D4 against ωB97M-V": {"on_each_member's_sign": {"agree": 14, "disagree": 0, "too_close_to_tell": 1}, "on_each_pair's_order": {"agree": 95, "disagree": 2, "too_close_to_tell": 8}, "mean_difference": -0.247, "mean_absolute_difference_as_percent_of_the_mean_size": 9.1, "mean_absolute_difference_in_changes_between_members_as_percent_of_their_mean_size": 14.5}, "ωB97M(2) against ωB97M-V": {"on_each_member's_sign": {"agree": 15, "disagree": 0}, "on_each_pair's_order": {"agree": 102, "disagree": 0, "too_close_to_tell": 3}, "mean_difference": 1.1, "mean_absolute_difference_as_percent_of_the_mean_size": 2.4, "mean_absolute_difference_in_changes_between_members_as_percent_of_their_mean_size": 3.3}, "CCSD(T) against ωB97M-V": {"on_each_member's_sign": {"agree": 15, "disagree": 0}, "on_each_pair's_order": {"agree": 102, "disagree": 0, "too_close_to_tell": 3}, "mean_difference": 0.24, "mean_absolute_difference_as_percent_of_the_mean_size": 2.8, "mean_absolute_difference_in_changes_between_members_as_percent_of_their_mean_size": 4.5}}}, {"quantity": "the length of the bond that breaks, in Å", "methods_and_checks": ["Relaxed in PBE0-D3(BJ), in the DFT code. On 33 measured gas-phase bond lengths, PBE0-D3(BJ) is off by a mean of 0.009 Å (0.5%), and passes the marks that were set beforehand."], "members": [{"member": "BCl3(CO) (L = CO, carbonyl)", "PBE0-D3(BJ)": 1.633}, {"member": "BCl3(PH3) (L = PH3, phosphine)", "PBE0-D3(BJ)": 1.991}, {"member": "BCl3(PMe3) (L = PMe3, trimethylphosphine)", "PBE0-D3(BJ)": 1.958}, {"member": "BCl3(AsH3) (L = AsH3, arsine)", "PBE0-D3(BJ)": 2.153}, {"member": "BCl3(NH3) (L = NH3, ammine)", "PBE0-D3(BJ)": 1.612}, {"member": "BCl3(NH2Me) (L = NH2Me, methylamine)", "PBE0-D3(BJ)": 1.612}, {"member": "BCl3(NHMe2) (L = NHMe2, dimethylamine)", "PBE0-D3(BJ)": 1.625}, {"member": "BCl3(NMe3) (L = NMe3, trimethylamine)", "PBE0-D3(BJ)": 1.648}, {"member": "BCl3(py) (L = py, pyridine)", "PBE0-D3(BJ)": 1.615}, {"member": "BCl3(NCMe) (L = NCMe, acetonitrile)", "PBE0-D3(BJ)": 1.577}, {"member": "BCl3(OH2) (L = OH2, aqua)", "PBE0-D3(BJ)": 1.656}, {"member": "BCl3(OMe2) (L = OMe2, dimethyl ether)", "PBE0-D3(BJ)": 1.615}, {"member": "BCl3(thf) (L = thf, tetrahydrofuran)", "PBE0-D3(BJ)": 1.574}, {"member": "BCl3(SMe2) (L = SMe2, dimethyl sulfide)", "PBE0-D3(BJ)": 1.997}]}]}